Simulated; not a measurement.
{"material": "rutile TiO₂ with 3 Ga for Ti and 1 interstitial Ga in 12 formula units, in the lowest arrangement found, stress-free", "wanted": "its permittivity, soft modes and gap, as a capacitor's dielectric", "series": ["rutile TiO₂ with 3 M for Ti and 1 interstitial M in 12 formula units, in the lowest arrangement found, stress-free: M changes", "rutile TiO₂ with n times 3 Ga for Ti and 1 interstitial Ga, in the lowest arrangement found, stress-free: the share changes"], "method": "Plane-wave PAW DFT in VASP 6.6.1 (a patched build, r10 and r13), at 0 K and without spin, in a neutral periodic cell, Ti₉Ga₄O₂₄. It has a cutoff of 600 eV, mostly the GW potentials, a correction for Pulay stress, and 8 k-points, moved a quarter of a step off Γ. The learned potential PET-MAD relaxed all 60 distinct arrangements of the added and missing atoms. It then searched for distortions from 222 shaken starts, and PBEsol relaxed its lowest 6 minima and went on from the lowest. The arrangements had two searches, of which the second and longer favoured symmetric ones, and replaced the first only if PBEsol put it 3 meV per formula unit lower. As the cell repeats, its added Ga atoms form endless sheets of sites under 4.7 Å apart. Each functional relaxed the atoms and the lattice itself, and went on downhill wherever a vibration at Γ was unstable, alone or with a strain, whose stiffness was taken from the learned potential. So only distortions with this cell's period were tried. Force constants are by central differences: along all 108 directions in PBEsol, and along the soft and polar ones (14 in r²SCAN+rVV10 and 17 in the LDA) in the others, with PBEsol's between the rest. Optical permittivities and Born charges are by perturbation theory, which VASP doesn't have for meta-GGAs. So each permittivity that is labelled r²SCAN+rVV10 has that functional's structure and forces, but PBEsol's optical part and Born charges on that structure. For fields of 1 MV/cm, the atoms are relaxed at fixed strain under the field's forces on their zero-field Born charges, with the symmetry that the field leaves. Gaps are on a finer mesh through Γ. A hybrid's is for the r²SCAN+rVV10 structure, as PBEsol's gap there plus the hybrid's change from it on a coarse mesh. The dielectric-dependent hybrid is PBE0 with its share of exact exchange set to 1 over PBEsol's mean optical permittivity there. In r²SCAN+rVV10 the force on an atom of Ga has a numerical ripple as it crosses the real-space grid. That was measured by sliding the whole crystal rigidly, at one k-point, and taken off the force constants, though some of it remains in the structure and in the values in a field. ", "definitions": "Permittivities are relative and at fixed strain, for one domain with classical ions at 0 K, and have no part from moving walls, hopping defects or carriers. a, b and c are the conventional axes of the ideal rutile structure, as this cell deforms them. Where it shears them, values along a, b and c are along the three perpendicular directions that lie nearest to them. A mean is a third of the trace. A numerical range is for every force constant being 0.1 eV/Å² stiffer or softer, and a permittivity is given as over a value where a direction that carries a dipole is too flat to resolve. The permittivity between two fields is the change in electric displacement over the change in field, each applied to the relaxed cell. An axis's soft mode is the lowest transverse vibration that gives at least a tenth of the ions' permittivity along it, or else the one that gives most. Where several give about a tenth, a slight change in the forces can change which that is. A negative frequency is an imaginary one. A polar distortion is one that allows a polarisation which the ions on their ideal sites wouldn't, and may be only a dopant's off-centring. Shifts are from the nearest ideal sites, less the anions' mean shift. Their polarisation has no part from the electrons, and includes that of the atoms that move around a dopant or vacancy, which isn't ferroelectricity. Space groups hold within 0.012 Å, and coordinations are Hoppe's effective ones. A cell's framework is the bonds of the cations on Ti's sites, up to 1.3 times each one's mean length. The cell counts as its phase while it keeps most of the ideal framework's bonds, gains few others, and keeps roughly its shape, so it may be tilted, distorted, or rebuilt around a dopant.", "known_errors": ["Against measurements, where the first method is judged by marks that were set beforehand. In these checks alone, a cell with any polar distortion counts as having a 1/ε of 0, since none of the measured crystals is ferroelectric.", "1/ε of rutile, anatase, SnO₂ and GeO₂ at room temperature, in r²SCAN+rVV10, PBEsol and the LDA: 7 values are off by a mean 27%, 31% and 21%, or with signs −23%, −31% and −19% (mark 20%). That misses.", "1/ε of rutile, titanates and BaZrO₃ under 50 K, in r²SCAN+rVV10, PBEsol and the LDA: 6 values are off by a mean 32%, 49% and 31%, or with signs −27%, −49% and −2.7% (mark 20%). That misses.", "1/ε between undoped oxides or their axes, in r²SCAN+rVV10, PBEsol and the LDA: 20 changes are off by 23%, 24% and 26% of their mean size (mark 50%); the sign is right in 20, 20 and 20 of 20 (mark 80%). That passes. Scored again afterwards, with each polar cell's own permittivity: 20 changes are off by 24%, 26% and 26% of their mean size; the sign is right in 20, 19 and 20 of 20.", "1/ε with doping or alloying, in rutile, perovskites and MgO, where Al in rutile has only a sign, in r²SCAN+rVV10, PBEsol and the LDA: 7 changes are off by 132%, 122% and 136% of their mean size (mark 50%); the sign is right in 8, 5 and 7 of 10 (mark 80%). That misses. Scored again afterwards, with each polar cell's own permittivity: 7 changes are off by 62%, 72% and 63% of their mean size; the sign is right in 8, 6 and 7 of 10.", "SrTiO₃'s permittivity between ±1 MV/cm at room temperature, from a fit that is probably extrapolated, and which of two directions in rutile a field lowers more, in r²SCAN+rVV10, PBEsol and the LDA: 1 value is off by 39%, 54% and 17%, or with signs 39%, 54% and 17% (mark 30%); the sign is right in 1, 1 and 1 of 1 (mark 100%). That misses.", "Undoped oxides' soft modes at room temperature, in r²SCAN+rVV10, PBEsol and the LDA: 11 values are off by a mean 17%, 27% and 15%, or with signs −14%, −27% and −9% (mark 15%). That misses.", "Undoped oxides' lattice constants at room temperature, in r²SCAN+rVV10, PBEsol and the LDA: 12 values are off by a mean 0.2%, 0.3% and 1.2%, or with signs −0.2%, −0.3% and −1.2% (mark 0.5%). That passes.", "Undoped oxides' optical permittivity, which for the first method is PBEsol's on its structure, in r²SCAN+rVV10, PBEsol and the LDA: 7 values are off by a mean 15%, 16% and 15%, or with signs 15%, 16% and 15% (mark 10%). That misses.", "Undoped oxides' gaps, mostly optical ones, in HSE06, the dielectric-dependent hybrid, r²SCAN+rVV10, PBEsol and the LDA: 18 values are off by a mean 8%, 6%, 29%, 42% and 40%, or with signs −2.6%, 3.0%, −29%, −42% and −40% (mark 10%); 11 changes are off by 38%, 20%, 38%, 48% and 43% of their mean size (mark 50%); the sign is right in 10, 11, 10, 9 and 10 of 11 (mark 80%). That passes.", "Undoped rutile TiO₂ is much too soft here. Its permittivity in r²SCAN+rVV10 is about 270 along a and 440 along c, against a measured 90 and 167 at room temperature, and 115 and 251 at 4 K (Samara and Peercy). So it probably turns polar too readily with strain or dopants. In PBEsol even the stress-free crystal distorts, by its vibration at (½, ½, ¼), which the real one doesn't.", "A ferroelectric cell's permittivity is that of one frozen domain. So a dopant or strain that makes it more polar can lower it here, and yet raise it at room temperature, by bringing the Curie point nearer. No such permittivity has a check against measurements.", "A finer k-mesh moved a soft mode's force constant by up to 0.1 eV/Å² in rutile, anatase and SrTiO₃, which is about 3% of a permittivity of 100, and 30% of one of 1,000. Equivalent axes can differ by as much. Four cases were repeated whole on finer meshes, which moved their gaps by under 1%.", "In the first 63 repeats in Quantum ESPRESSO, with other potentials, PBEsol's 1/ε differed by a median 3%. Soft crystals differed more: KTaO₃'s permittivity was about 330 here and 2,500 there, and BaO's 109 and 75.", "A doped cell is one arrangement, and not an average over them. So the arrangement, and the cell's shape, can decide the sign of a change, and of a trend with the share.", "The learned potential slightly favours polar forms. Of the first 135 cells that were searched again from another seed, two ended lower, by 1 and 4 meV per formula unit. "], "static_permittivity_along_a_b_c": {"r²SCAN+rVV10": [56.3, 56.0, 81.7], "PBEsol": [54.6, 52.9, 92.4], "LDA": [56.2, 59.4, 76.5]}, "mean_static_permittivity": {"r²SCAN+rVV10": 64.7, "PBEsol": 66.6, "LDA": 64.0}, "principal_static_permittivities": {"r²SCAN+rVV10": [48.8, 58.6, 86.6], "PBEsol": [48.0, 54.4, 97.4], "LDA": [46.4, 64.4, 81.3]}, "optical_permittivity_along_a_b_c": {"PBEsol on the r²SCAN+rVV10 structure": [5.97, 5.97, 6.96], "PBEsol": [5.89, 5.88, 6.91], "LDA": [6.05, 6.05, 7.0]}, "along c (the most polarisable axis in PBEsol)": {"static_permittivity's_numerical_range": {"r²SCAN+rVV10": [77.9, 86.2], "PBEsol": [87.2, 98.7], "LDA": [73.4, 80.1]}, "permittivity_between_fields_of_±1_MV_per_cm": {"r²SCAN+rVV10": 78.7, "PBEsol": 90.5, "LDA": 75.3}, "polarisation_gained_in_each_field_uC_per_cm2": {"r²SCAN+rVV10": [7.01, 6.74], "PBEsol": [8.54, 7.31], "LDA": [6.9, 6.27]}, "energy_stored_in_each_field_J_per_cm3": {"r²SCAN+rVV10": [3.48, 3.28], "PBEsol": [4.27, 3.52], "LDA": [3.47, 3.05]}}, "soft_mode_along_a_b_c_per_cm": {"r²SCAN+rVV10": [118, 75, 77], "PBEsol": [116, 75, 71], "LDA": [123, 75, 81]}, "its_share_of_the_ions'_permittivity": {"r²SCAN+rVV10": [0.21, 0.11, 0.3], "PBEsol": [0.15, 0.11, 0.19], "LDA": [0.14, 0.24, 0.17]}, "the_cell's_lowest_and_highest_optical_vibration_per_cm": {"PBEsol": [71, 792]}, "gap_eV": {"r²SCAN+rVV10": 2.49, "PBEsol": 2.15, "LDA": 2.09, "HSE06": 3.75, "dielectric-dependent hybrid": 3.63}, "dielectric-dependent_hybrid's_share_of_exact_exchange": 0.159, "space_group": {"r²SCAN+rVV10": "P1, whose arrangement is itself polar", "PBEsol": "P1, whose arrangement is itself polar", "LDA": "P1, whose arrangement is itself polar"}, "a_b_c_A": {"r²SCAN+rVV10": [4.591, 4.705, 2.943], "PBEsol": [4.609, 4.721, 2.937], "LDA": [4.55, 4.668, 2.919]}, "angles_deg": {"r²SCAN+rVV10": [89.9, 90.0, 90.0], "PBEsol": [89.9, 90.0, 90.0], "LDA": [89.9, 90.0, 89.9]}, "volume_per_formula_unit_A3": {"r²SCAN+rVV10": 31.79, "PBEsol": 31.95, "LDA": 30.99}, "mean_polar_shift_of_Ti_along_a_b_c_A": {"r²SCAN+rVV10": [-0.022, 0.001, -0.032], "PBEsol": [-0.026, -0.001, -0.036], "LDA": [-0.021, 0.006, -0.034]}, "polarisation_of_the_ions'_shifts_by_formal_charges_uC_per_cm2": {"r²SCAN+rVV10": 5.9, "PBEsol": 6.7, "LDA": 6.5}, "what_explains_them_in_r²SCAN+rVV10": {"by_element": {"Ti": {"mean_bond_A": 1.939, "shortest_bond_A": 1.795, "coordination": 5.4, "largest_shift_A": 0.37, "mean_PBEsol_born_charge_along_a_b_c_e": [5.37, 5.4, 6.61]}, "Ga": {"mean_bond_A": 1.969, "shortest_bond_A": 1.836, "coordination": 5.8, "largest_shift_A": 0.08, "mean_PBEsol_born_charge_along_a_b_c_e": [3.44, 3.63, 3.9]}, "O": {"largest_shift_A": 0.22, "mean_PBEsol_born_charge_along_a_b_c_e": [-2.59, -2.63, -3.13]}}, "framework's_bonds": {"ideal": 72, "lost": 0, "new": 0}, "valence_edge": {"over_the_mean_potential_at_the_oxygen_cores_eV": 122.68, "elements'_shares": {"O": 0.98}}, "conduction_edge": {"over_the_mean_potential_at_the_oxygen_cores_eV": 125.17, "elements'_shares": {"Ti": 0.94, "O": 0.05}}}, "changes": {"from": "rutile TiO₂, stress-free", "1000 over the mean static permittivity": {"r²SCAN+rVV10": 12.4, "PBEsol": 12.9, "LDA": 11.5, "methods_agree_on_the_sign": "yes"}, "the permittivity between fields of ±1 MV/cm along the most polarisable axis": {"r²SCAN+rVV10": -225.3, "PBEsol": -324.5, "LDA": -196.7, "methods_agree_on_the_sign": "yes"}, "the gap, in eV": {"r²SCAN+rVV10": 0.28, "PBEsol": 0.28, "LDA": 0.25, "HSE06": 0.35, "dielectric-dependent hybrid": 0.63, "methods_agree_on_the_sign": "yes"}}, "r²SCAN+rVV10_structure": {"cell_A": [[4.592, 4.705, 0.002], [4.59, -4.704, -0.003], [0.001, -0.005, -8.83]], "fractional_positions": {"Ti": "0.9874 0.4745 0.8363; 0.0403 0.5390 0.4972; 0.9904 0.4742 0.1659; 0.5090 0.0184 0.8361; 0.4553 0.9671 0.5002; 0.5127 0.0149 0.1664; 0.0100 0.9699 0.9990; 0.4908 0.5126 0.6803; 0.4871 0.5142 0.0102", "Ga": "0.0061 0.9940 0.6720; 0.0077 0.9946 0.3265; 0.4938 0.5067 0.3295; 0.7507 0.2486 0.5003", "O": "0.0058 0.1968 0.8344; 0.9844 0.7985 0.8349; 0.1986 0.5159 0.6727; 0.0232 0.1939 0.4999; 0.0009 0.8082 0.4992; 0.1959 0.5168 0.3257; 0.0061 0.1960 0.1635; 0.9840 0.7995 0.1632; 0.1941 0.5061 0.9996; 0.4929 0.3102 0.8320; 0.3046 0.9848 0.6743; 0.6918 0.0276 0.6542; 0.4774 0.3064 0.4999; 0.3059 0.9854 0.3243; 0.6927 0.0275 0.3446; 0.4950 0.3064 0.1631; 0.3105 0.9955 0.9977; 0.6966 0.0124 0.9978; 0.5169 0.7001 0.8336; 0.5005 0.6932 0.5012; 0.5173 0.7033 0.1644; 0.8041 0.4750 0.6542; 0.8067 0.4738 0.3465; 0.8030 0.4880 0.9993"}}, "run_times": ["a search with the learned potential PET-MAD, 2 runs (37 atoms): 328 to 332 s each on 16 vCPUs (AMD EPYC).", "a search with the learned potential PET-MAD, 2 runs (37 atoms): 230 to 288 s each on 32 vCPUs (AMD EPYC).", "PBEsol relaxation in VASP, 14 runs (37 atoms): 158 to 1,012 s each on 32 vCPUs (AMD EPYC, Intel Xeon).", "PBEsol forces on displaced atoms in VASP, 33 runs (37 atoms): 926 to 2,723 s each on 32 vCPUs (AMD EPYC, Intel Xeon).", "r²SCAN+rVV10 relaxation in VASP, 3 runs (37 atoms): 1,271 to 2,560 s each on 32 vCPUs (AMD EPYC).", "PBEsol permittivity and Born charges by perturbation theory in VASP, 3 runs (37 atoms): 921 to 1,877 s each on 32 vCPUs (AMD EPYC).", "r²SCAN+rVV10 forces on displaced atoms in VASP, 20 runs (37 atoms): 866 to 1,956 s each on 32 vCPUs (AMD EPYC, Intel Xeon).", "r²SCAN+rVV10 forces on a crystal that slides across the grid in VASP, 11 runs (37 atoms): 587 to 2,577 s each on 16 vCPUs (AMD EPYC, Intel Xeon).", "r²SCAN+rVV10 relaxation under constant forces in VASP, 2 runs (37 atoms): 1,252 to 1,310 s each on 32 vCPUs (AMD EPYC, Intel Xeon).", "r²SCAN+rVV10 levels on a fine mesh in VASP (37 atoms): 928 s on 32 vCPUs (AMD EPYC).", "PBEsol relaxation under constant forces in VASP, 2 runs (37 atoms): 212 to 307 s each on 32 vCPUs (AMD EPYC, Intel Xeon).", "PBEsol levels on a fine mesh in VASP, 3 runs (37 atoms): 204 to 576 s each on 32 vCPUs (AMD EPYC, Intel Xeon).", "LDA relaxation in VASP, 2 runs (37 atoms): 268 to 995 s each on 32 vCPUs (Intel Xeon).", "LDA forces on displaced atoms in VASP, 9 runs (37 atoms): 146 to 1,172 s each on 32 vCPUs (AMD EPYC, Intel Xeon).", "LDA permittivity and Born charges by perturbation theory in VASP (37 atoms): 1,183 s on 32 vCPUs (Intel Xeon).", "LDA relaxation under constant forces in VASP, 2 runs (37 atoms): 180 to 210 s each on 32 vCPUs (Intel Xeon).", "LDA levels on a fine mesh in VASP (37 atoms): 519 s on 32 vCPUs (AMD EPYC).", "HSE06 single point in VASP, 2 runs (37 atoms): 1,062 to 1,711 s each on 32 vCPUs (AMD EPYC, Intel Xeon).", "dielectric-dependent hybrid single point in VASP (37 atoms): 1,559 s on 32 vCPUs (AMD EPYC)."]}